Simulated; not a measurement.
{"formula": "La6RhSe3S2", "space_group": "C2/m", "property": "electric field gradients and quadrupole couplings", "method": {"name": "r²SCAN+rVV10", "program": "dft", "known_error": "In our tests on 74 crystals, 83 quadrupole couplings of various elements lay typically 10% from the measured ones, and within 25% four times in five, though small ones can be far off."}, "notes": ["The gradients are for atoms at rest. Vzz is the tensor's principal value of largest size. A coupling is the size of eQVzz/h, for the isotope's tabulated quadrupole moment Q (Stone, IAEA, INDC(NDS)-0833, 2021). A site's number counts its element's sites in the structure's order."], "caution": "Some of these results are doubtful; see the notes after them.", "values": {"sites": {"La1": {"Vzz_1e21_V_per_m2": -3.11, "asymmetry": 0.45, "Vzz_axis": "along its bonds to Rh and Se", "isotope": "139La", "quadrupole_coupling_size_MHz": 15.5, "highest_NQR_line_MHz": 3.25}, "La2": {"Vzz_1e21_V_per_m2": 1.18, "asymmetry": 0.33, "Vzz_axis": "along its bonds to S and Se", "isotope": "139La", "quadrupole_coupling_size_MHz": 5.88, "highest_NQR_line_MHz": 1.25}, "La3": {"Vzz_1e21_V_per_m2": 1.3, "asymmetry": 0.5, "Vzz_axis": "along b", "isotope": "139La", "quadrupole_coupling_size_MHz": 6.48, "highest_NQR_line_MHz": 1.35}, "Rh": {"Vzz_1e21_V_per_m2": -7.23, "asymmetry": 0.78}, "Se1": {"Vzz_1e21_V_per_m2": -0.85, "asymmetry": 0.08}, "Se2": {"Vzz_1e21_V_per_m2": 0.58, "asymmetry": 0.99}, "S": {"Vzz_1e21_V_per_m2": 0.27, "asymmetry": 0.16, "isotope": "33S", "quadrupole_coupling_size_MHz": 0.453, "highest_NQR_line_MHz": 0.228}}}, "structure": {"cell": {"a": 18.641, "b": 4.192, "c": 8.541, "beta": 103.76}, "sites": [["La", "4i", 0.1643, 0, 0.0904], ["La", "4i", 0.1695, 0, 0.575], ["La", "4i", 0.4977, 0, 0.7672], ["Rh", "2a", 0, 0, 0], ["Se", "2c", 0, 0, 0.5], ["Se", "4i", 0.3321, 0, 0.1683], ["S", "4i", 0.3326, 0, 0.666]], "relaxed_in": "r²SCAN+rVV10", "starting_structure": "a calculated one from the Alexandria database"}, "ground_state": {"method": "r²SCAN+rVV10", "program": "dft", "energy_above_hull_meV_per_atom": 24, "magnetic_order": "none"}, "notes_on_the_results": {"notes": ["At La3, a coarser mesh of k-points changes the gradient by 12%.", "At Rh, Se1, Se2 and S, a coarser mesh of k-points may change the gradient by up to a quarter, or by 0.04 × 10²¹ V/m² where it is small.", "Where the asymmetry is near 1, Vzz's sign and axis say little."]}, "run_times": {"this_property": ["r²SCAN+rVV10 single point with electric field gradients, 2 runs (12 atoms): 23 s (288 k-points) and 31 s (600 k-points) on 16 vCPUs (AMD EPYC)."]}}